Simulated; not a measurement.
{"formula": "Na3BeAlSi2O8", "space_group": "P2_12_12", "property": "lattice thermal conductivity", "of": {"temperature_K": 300}, "method": {"name": "the phonons' Boltzmann equation with three-phonon, four-phonon and isotope scattering, and wave-like tunnelling between branches, on forces from r²SCAN", "program": "The DFT code, phono3py 4.13 and FourPhonon 1.3, with our own scripts for the force constants", "known_error": "In our test of r²SCAN near 300 K on 44 crystals that are bonded in three dimensions, it lay typically 13% above single crystals' measured values and 50% above polycrystals', and one in ten was off by a factor of 2."}, "notes": ["The crystal is taken as perfectly ordered, and any mixing of its elements on one kind of site, as in a solid solution, would usually lower the conductivity, and greatly if their masses differ widely.", "The conductivity is a mean over directions, for the perfect lattice as it is at 0 K, whether or not that survives to this temperature.", "The force constants were fitted to the forces in 70 randomly displaced supercells, with Born charges found by perturbation theory with r²SCAN.", "The strongest bonds set the cubic forces' share, which says little of a loosely held atom.", "The carriers' medians are weighted by the heat that each mode carries, and that of the free path needn't be the product of the other two. These medians follow whichever modes still carry the heat, so more scattering can raise them.", "Branches are counted from the lowest at each wavevector.", "The phonons' mesh has 175 wavevectors, and a listed mode's share of the heat is that of all its equivalent wavevectors together. The modes nearest Γ also stand for the longer waves that the mesh misses, so their shares, and those of the lowest frequencies, depend on the mesh.", "Tunnelling between branches is in the conductivity, and is left out of the shares of the heat and of the medians.", "An element's sites are numbered in the order in which the structure lists them.", "Wavevectors q are in the reciprocal axes of the conventional cell.", "The remaining notes are on the crystal's structure and ground state.", "The gap in r²SCAN is typically 20 to 30% too narrow, by our tests."], "caution": "Some of these results are doubtful; see the notes after them.", "values": {"conductivity_W_per_m_K": 4.0, "conductivity_by_axis_W_per_m_K": null, "isotopically_pure_conductivity_W_per_m_K": 4.0, "conductivity_in_100_nm_grains_W_per_m_K": 2.8, "frequency_below_which_heat_is_carried_in_100_nm_grains_cm-1": {"50%": 77, "90%": 354}, "percent_of_heat_by_the_lowest_three_branches_in_100_nm_grains": 67, "lattice_thermal_diffusivity_mm2_per_s": 1.7, "isochoric_heat_capacity_MJ_per_m3_K": 2.33, "heat_carriers": {"median_free_path_nm": 47, "median_speed_km_per_s": 3.8, "median_lifetime_ps": 9.7, "percent_of_heat_capacity_that_carries_half_the_heat": 0.34}, "frequency_below_which_heat_is_carried_cm-1": {"50%": 60, "90%": 248}, "percent_of_heat_by_frequency_cm-1": {"0 to 50": 37, "50 to 100": 41, "100 to 150": 7, "150 to 200": 3, "200 to 250": 2, "250 to 300": 2, "300 to 350": 2, "350 to 400": 1, "400 to 450": 1, "over 450": 5}, "percent_of_heat_by_branch": {"1": 27, "2": 40, "3": 11, "4": 1, "5": 1, "6": 2, "7 to 90": 17}, "modes_that_carry_the_most_heat": [{"branch": 2, "at": "q = (1/7, 0, 0)", "equivalent_wavevectors": 2, "frequency_cm-1": 36, "speed_km_per_s": 5.2, "lifetime_ps": 65, "percent_of_heat": 9.6}, {"branch": 2, "at": "q = (0, 1/5, 0)", "equivalent_wavevectors": 2, "frequency_cm-1": 46, "speed_km_per_s": 4.4, "lifetime_ps": 33, "percent_of_heat": 5.5}, {"branch": 1, "at": "q = (1/7, 0, 0)", "equivalent_wavevectors": 2, "frequency_cm-1": 35, "speed_km_per_s": 4.8, "lifetime_ps": 37, "percent_of_heat": 4.7}, {"branch": 2, "at": "q = (1/7, 1/5, 0)", "equivalent_wavevectors": 4, "frequency_cm-1": 53, "speed_km_per_s": 4.4, "lifetime_ps": 16, "percent_of_heat": 4.1}, {"branch": 2, "at": "q = (1/7, 0, 1/5)", "equivalent_wavevectors": 4, "frequency_cm-1": 54, "speed_km_per_s": 4.6, "lifetime_ps": 15, "percent_of_heat": 4.0}, {"branch": 1, "at": "q = (1/7, 0, 1/5)", "equivalent_wavevectors": 4, "frequency_cm-1": 42, "speed_km_per_s": 3.6, "lifetime_ps": 22, "percent_of_heat": 3.8}, {"branch": 2, "at": "q = (0, 1/5, 1/5)", "equivalent_wavevectors": 4, "frequency_cm-1": 65, "speed_km_per_s": 4.5, "lifetime_ps": 14, "percent_of_heat": 3.7}, {"branch": 3, "at": "q = (0, 1/5, 0)", "equivalent_wavevectors": 2, "frequency_cm-1": 64, "speed_km_per_s": 6.5, "lifetime_ps": 9.7, "percent_of_heat": 3.5}], "heat_capacity_weighted_anharmonic_linewidth_percent_of_frequency": 2.6, "cubic_forces_at_classical_thermal_displacements_percent_of_harmonic": 15, "four_phonon_percent_of_heat_carrying_phonons_scattering": 12, "tunnelling_percent_of_conductivity": 19}, "structure": {"cell": {"a": 6.843, "b": 7.173, "c": 7.282}, "sites": [["Na", "2a", 0, 0, 0.0332], ["Na", "4c", 0.2488, 0.213, 0.6765], ["Be", "2a", 0, 0, 0.4319], ["Al", "2b", 0, 0.5, 0.9648], ["Si", "4c", 0.2359, 0.8025, 0.7402], ["O", "4c", 0.0438, 0.6975, 0.8291], ["O", "4c", 0.0822, 0.1638, 0.2928], ["O", "4c", 0.174, 0.914, 0.5573], ["O", "4c", 0.2036, 0.4607, 0.1048]], "relaxed_in": "r²SCAN", "starting_structure": "a calculated one from the Materials Project"}, "ground_state": {"method": "r²SCAN", "program": "dft", "energy_above_hull_meV_per_atom": 0, "magnetic_order": "none"}, "notes_on_the_results": {"notes": ["The values by direction aren't settled, since the mesh of phonons is too coarse for them.", "The conductivity would be 11% higher without four-phonon scattering, and unchanged in the relaxation-time approximation.", "Our own correction for the longest sound waves, which phono3py's mesh samples poorly, gives 17% of the conductivity.", "The grains' walls are taken to scatter every phonon. The conductivity in grains includes 0.74 W/(m K) of tunnelling, which was calculated again with the walls' scattering added to the modes' widths.", "Tunnelling isn't calculated again for the mean values without four-phonon scattering and with one isotope of each element, but is held at 0.74 W/(m K).", "By the fitted force constants, the lowest optical mode at Γ is 99 cm⁻¹, with 65% of its kinetic energy on Na (37% on Na2 and 27% on Na1) and 32% on O (14% on O2 and 13% on O3); and the lowest mode of the waves that double the cell, at q = (0, 0, 1/2), is 66 cm⁻¹, with 54% of its kinetic energy on O (20% on O4 and 17% on O3) and 31% on Na (18% on Na2 and 13% on Na1). A mode can be low because its atoms are heavy, so these shares needn't show which atom is held most loosely.", "A separate calculation of its harmonic spectrum, by frozen waves, found no imaginary mode at its own wavevectors."]}, "run_times": {"this_property": ["Drawing of randomly displaced supercells: 4 s on 4 vCPUs (Intel Xeon).", "r²SCAN single point, 62 runs: from 6 s (120 atoms, 2 k-points) to 31 s (150 atoms, 2×2×2 k-mesh) on 16 vCPUs, summing to 16 min.", "r²SCAN single point (150 atoms, 2×2×2 k-mesh): 3 s on one H100 GPU.", "r²SCAN single point, 11 runs: from 17 s (90 atoms, 4 k-points) to 73 s (150 atoms, 4 k-points) on 4 vCPUs, summing to 7.2 min.", "r²SCAN DFPT permittivity and Born charges with their ground state (30 atoms, 36 k-points, further k-points of its own for the field's response): 16 s on 16 vCPUs (AMD EPYC).", "phono3py and FourPhonon, phonon Boltzmann transport with three-phonon scattering and randomly sampled four-phonon processes, after a fit of force constants to given forces (30 atoms, 175 three-phonon q-points): 17 min on 16 vCPUs (AMD EPYC).", "Together these used 9.2 vCPU-hours and 3 s of an H100."]}}